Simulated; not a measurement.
{"formula": "GeO2", "space_group": "C2", "property": "spin–orbit splittings at the band edges", "method": {"name": "r²SCAN with spin–orbit coupling", "program": "dft", "known_error": "In our tests on 11 semiconductors with no atom heavier than tellurium, r²SCAN's split-off energies were typically 5% under the measured ones (in Carrier and Wei, arXiv:cond-mat/0403409), while its gaps are usually too narrow, and its spin splittings have had only one test against measurement (Sakano et al., arXiv:1205.3005)."}, "notes": ["The bands, and so the gap, were made self-consistent with spin–orbit coupling, with no atom moved.", "The remaining notes are on the crystal's structure and ground state.", "The gap in r²SCAN is typically 20 to 30% too narrow, by our tests."], "structure": {"cell": {"a": 7.479, "b": 8.606, "c": 7.035, "beta": 116.17}, "sites": [["Ge", "4c", 0.1035, 0, 0.3628], ["Ge", "4c", 0.2019, 0.6803, 0.2177], ["O", "2a", 0, 0.6043, 0], ["O", "2b", 0, 0.889, 0.5], ["O", "4c", 0.0788, 0.132, 0.8012], ["O", "4c", 0.188, 0.8836, 0.2187], ["O", "4c", 0.1976, 0.6047, 0.4466]], "relaxed_in": "r²SCAN", "starting_structure": "a calculated one from the Alexandria database"}, "values": {"r²SCAN_gap_without_the_coupling_eV": 4.14, "r²SCAN_gap_with_the_coupling_eV": 4.14, "valence_top_at": "Γ", "conduction_bottom_at": "Γ", "valence_spin_splitting_meV": 0, "valence_spin_splitting_coefficient_α_eV_Å": "under 0.05", "conduction_spin_splitting_meV": 0, "conduction_spin_splitting_coefficient_α_eV_Å": "under 0.05"}, "measured": ["Measured on GeO2 (rutile, P42/mnm): band gap 4.68 eV.", "Measured on GeO2 (rutile, P42/mnm): band gap 4.68 eV (10 K, optical absorption)."], "ground_state": {"method": "r²SCAN", "program": "dft", "energy_above_hull_meV_per_atom": 130, "magnetic_order": "none"}, "notes_on_the_results": {"notes": ["Without the coupling, neither edge is a threefold level that lies clear of the other bands, so no split-off energy is given.", "Spins at the valence edge: the band's two branches lie within 1 meV of each other. Near Γ they have no splitting that is linear in k, or one with a coefficient under 0.05 eV Å. The fit gives about 0.005, which is too small to be resolved here.", "Spins at the conduction edge: the band's two branches lie within 1 meV of each other. Near Γ they have no splitting that is linear in k, or one with a coefficient under 0.05 eV Å.", "The remaining notes are on the crystal's structure and ground state.", "The crystal lies 130 meV per atom above another structure of this formula, one from the Materials Project in space group P4_2/mnm."]}, "run_times": {"this_property": ["r²SCAN+SOC single point with band energies (12 atoms, 45 k-points, with a search for the band edges over many further k-points): 27 s on 16 vCPUs (AMD EPYC)."]}}